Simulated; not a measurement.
{"formula": "Rb2WSe4", "space_group": "Pnma", "property": "spin–orbit splittings at the band edges", "method": {"name": "r²SCAN with spin–orbit coupling", "program": "dft", "known_error": "In our tests on 11 semiconductors with no atom heavier than tellurium, r²SCAN's split-off energies were typically 5% under the measured ones (in Carrier and Wei, arXiv:cond-mat/0403409), while its gaps are usually too narrow, and its spin splittings have had only one test against measurement (Sakano et al., arXiv:1205.3005)."}, "notes": ["The bands, and so the gap, were made self-consistent with spin–orbit coupling, with no atom moved.", "The crystal has an inversion, which with time reversal keeps every level twofold, so no band's spins are split.", "The remaining notes are on the crystal's structure and ground state.", "The gap in r²SCAN+rVV10 is typically 20 to 30% too narrow, by our tests."], "structure": {"cell": {"a": 9.983, "b": 7.243, "c": 12.764}, "sites": [["Rb", "4c", 0.0455, 0.25, 0.1593], ["Rb", "4c", 0.3393, 0.25, 0.8883], ["W", "4c", 0.2493, 0.25, 0.5722], ["Se", "4c", 0.2139, 0.25, 0.3929], ["Se", "4c", 0.4775, 0.25, 0.612], ["Se", "8d", 0.1481, 0.5071, 0.644]], "relaxed_in": "r²SCAN+rVV10", "starting_structure": "a calculated one from the Materials Project"}, "values": {"r²SCAN_gap_without_the_coupling_eV": 1.56, "r²SCAN_gap_with_the_coupling_eV": 1.53, "valence_top_at": "Γ", "conduction_bottom_at": "Γ", "valence_spin_splitting_meV": 0, "valence_spin_splitting_coefficient_α_eV_Å": 0, "conduction_spin_splitting_meV": 0, "conduction_spin_splitting_coefficient_α_eV_Å": 0}, "ground_state": {"method": "r²SCAN+rVV10", "program": "dft", "energy_above_hull_meV_per_atom": 0, "magnetic_order": "none"}, "notes_on_the_results": {"notes": ["Without the coupling, neither edge is a threefold level that lies clear of the other bands, so no split-off energy is given."]}, "run_times": {"this_property": ["r²SCAN single point, 2 runs (28 atoms): 26 s (12 k-points) and 38 s (54 k-points) on 4 vCPUs.", "r²SCAN single point with band energies, 2 runs (28 atoms, 12 k-points): 63 s (bands at 4 k-points) and 66 s (bands at 47 k-points) on 4 vCPUs (Intel Xeon).", "r²SCAN+SOC single point with band energies (28 atoms, 12 k-points, with a search for the band edges over many further k-points): 44 s on 16 vCPUs (AMD EPYC).", "Together these used 25 vCPU-minutes."]}}